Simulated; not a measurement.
{"formula": "Li3Co3MnO8", "space_group": "C2/m", "property": "Bader charges", "method": {"name": "r²SCAN+U (U = 2.3 eV on Co and 1.7 eV on Mn), with Bader's analysis of the density", "program": "our DFT code", "known_error": "In our tests on over 100 crystals, our DFT code's and VASP's mean charges of an element differed by 0.01 e in the median, and by about 0.3 e at most, in perchlorates, where our DFT code's match a calculation with all the electrons."}, "notes": ["Sites are numbered by element in the order of the structure's list, and are given only where an element's atoms differ by 0.05 e or more.", "A Bader charge is not an oxidation state: in a salt it's usually smaller, and in an alloy it also counts how the atoms share the space.", "Our own script averages the atoms' charges, and gives any maximum of the density on a bond between two like atoms of a non-metal or metalloid to those atoms.", "The remaining notes are on the crystal's structure and ground state.", "In our tests on oxides, the gap in r²SCAN with a U missed measured ones by 0.5 eV on average, and was about as often too wide as too narrow.", "r²SCAN+U can choose the wrong magnetic order, or give one to a crystal that really has none."], "values": {"mean_charges_e": {"Li": 0.91, "Co": 1.47, "Mn": 1.99, "O": -1.14}, "charges_of_unlike_sites_e": {"O1": -1.12, "O2": -1.19, "O3": -1.12}, "mean_basin_volumes_Å3": {"Li": 2.9, "Co": 7.1, "Mn": 6.6, "O": 11.6}}, "structure": {"cell": {"a": 9.728, "b": 5.602, "c": 5.702, "beta": 123.56}, "sites": [["Li", "2a", 0, 0, 0], ["Li", "4e", 0.25, 0.25, 0], ["Co", "2c", 0, 0, 0.5], ["Co", "4f", 0.25, 0.25, 0.5], ["Mn", "2d", 0, 0.5, 0.5], ["O", "4i", 0.233, 0, 0.7108], ["O", "4i", 0.2632, 0, 0.2812], ["O", "8j", 0.0125, 0.2494, 0.287]], "relaxed_in": "r²SCAN+U (U = 2.3 eV on Co and 1.7 eV on Mn)", "starting_structure": "a calculated one from the Materials Project"}, "ground_state": {"method": "r²SCAN+U", "program": "our DFT code", "energy_above_hull_meV_per_atom": 37, "magnetic_order": "antiferromagnetic"}, "run_times": {"this_property": ["Our DFT code, r²SCAN+U single point with Bader charges (30 atoms, 192 k-points, spin-polarised): 5.4 min on 16 vCPUs (Intel Xeon)."]}}